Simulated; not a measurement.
{"film": "amorphous Si₃N₄", "guest": "Cs", "method": "Plane-wave PAW DFT in our DFT code, at Γ, in fixed periodic cells with one added atom of the guest. Many starts were proposed by a learned potential, and r²SCAN found every structure here, with a cutoff of 330 eV, coarse grids and a held total spin. Energies are single points at those structures, with a free spin and the program's search for lower electronic states, in r²SCAN, r²SCAN+rVV10 and PBEsol at 570 eV, and in HSE06 and DD-PBE0 at 510 eV. (The cutoffs are smooth, and the program's warnings quote their upper ends, 10% higher.) Another method may prefer another site, spin or path than r²SCAN's. DD-PBE0 is PBE0 with 1/ε∞ of exact exchange, here 0.24. A full shell with a wide gap was tested for a magnetic state only in r²SCAN. There is no spin–orbit coupling, and no thermal or zero-point term. A cell's highest filled and lowest empty Kohn–Sham levels are given where they lie at the guest, shifted for its images, which can put them outside the gap.", "cells": "The film is modelled by 6 periodic cells, with no surface, which were chosen from 32 for a low energy, a wide gap and few dangling bonds. First learned NEP potentials quenched them from the melt at a median rate of about 20 K/ps and a chosen density, with springs against gas molecules, and the learned PET-MAD-S 1.6 annealed those. r²SCAN, in an earlier build of our DFT code, then aged each by keeping whichever of over 100 local disturbances lowered it, and r²SCAN+rVV10 relaxed it to zero stress. This record uses 4 of them.", "check_against_measurements": "We found no measured energy of solution or charge level to check these against. Ten ions' bonds in silica, two silicate glasses and As₂Se₃ were a mean of 3.7% from those in X-ray absorption, and mostly too long, which missed our mark of 3%. The measured ions have compensating charges nearby, which these lack, and six are in a glass of another composition.", "known_errors": "Cells scatter by a median 0.14 eV, and in 10 trials another seed's first search moved the stablest energy by a mean of 0.15 eV (each about 6% of a typical one), and at worst by 0.65 eV. In cells four times as large, 9 energies at charge +1 moved by a mean of 0.02 eV (about 1%), 16 at +2 by 0.10 eV (2%), and 10 at higher charges by 0.25 eV (5%), and at worst by 0.53 eV. About a tenth of charged sites have a potential that is centred away from the guest, and can be further off. VASP's r²SCAN, at the same structures, differed from 21 energies of solution by a mean of 0.04 eV (1.5%). A search twice as hard found a site over 0.1 eV lower for 16 of 81 charges, and ended that much higher for 3. Real films have rarer and deeper sites, and other defects, than a few small cells do, and their density may differ.", "film_alone": {"atoms_in_a_cell": {"N": 64, "Si": 48}, "density_g_per_cm3": 3.08, "r²SCAN_permittivity_at_Γ_as_a_median_of_three_cells": {"static": 8.44, "optical": 4.11}, "gap_at_Γ_eV": {"r²SCAN": 3.44, "r²SCAN+rVV10": 3.4, "PBEsol": 2.91, "HSE06": 4.31, "DD-PBE0": 4.98}, "flaws_summed_over_these_cells": {"N with 4 bonds": 14, "N with 2 bonds": 8, "Si with 5 bonds": 6}}, "definitions": "An energy of solution is that of moving one atom from its own crystal (bcc Cs, relaxed in each semilocal method on a dense mesh), or from the vacuum, to the lowest site found in a cell. Any electrons go to or from the middle of that method's gap. A real contact sets another Fermi level, and each eV higher adds the charge × 1 eV, so a negative energy needn't mean that the metal dissolves. A charge is the whole cell's, and needn't be the guest's oxidation state. Its images are corrected by Kumagai and Oba's scheme. Charges from 0 to +1 were tried. A learned potential relaxed over 100 starts in a cell, in its voids and its bonds, and at each charge r²SCAN relaxed the lowest few and some others. The guest replaces no atom, so a slow reaction with the film could end lower. A charge has values only if r²SCAN leaves no loose electron, hole or spin in the film in at least half of the cells, though the film's own bonds may take up or give a pair of electrons. A level under 0 or over the gap lies in a band. Two of the film's atoms count as bonded up to 0.33 Å over their covalent radii's sum, unless both are Si, Ge, B or P and they share two or more N, O or C neighbours. A bond is listed as broken or made only if their distance also changes by over 0.5 Å, and a metal's contacts with metals, Si or Ge aren't listed.", "stablest_charge_at_mid-gap": {"r²SCAN": "+1", "r²SCAN+rVV10": "+1", "PBEsol": "+1", "HSE06": "+1", "DD-PBE0": "+1"}, "its_mean_energy_of_solution_eV": {"from_its_crystal": {"r²SCAN": 1.21, "r²SCAN+rVV10": 0.77, "PBEsol": 0.76}, "from_the_free_atom": {"r²SCAN": 0.54, "r²SCAN+rVV10": 0.01, "PBEsol": -0.01, "HSE06": 0.48, "DD-PBE0": 0.47}}, "references'_moments_μB": {"the_free_atom": 1.0}, "methods_agree_on": {"the_sign_from_its_crystal": true, "the_sign_from_the_free_atom": false}, "by_charge": {"+1": {"mean_from_its_crystal_eV": {"r²SCAN": 1.21, "r²SCAN+rVV10": 0.77, "PBEsol": 0.76}, "mean_from_the_free_atom_eV": {"r²SCAN": 0.54, "r²SCAN+rVV10": 0.01, "PBEsol": -0.01, "HSE06": 0.48, "DD-PBE0": 0.47}, "r²SCAN_lowest_sites": {"cell 1": {"from_its_crystal_eV": 0.2, "charge_correction_in_that_eV": 0.21, "film's_bonds_changed": {"broken": {"Si–N": 4}, "made": {"Si–N": 6}}, "neighbours_Å": "N 2.77, N 2.87, N 2.91, N 2.91, N 2.99, N 3.03, N 3.03, N 3.19, N 3.21, N 3.39", "guest's_Bader_charge_e": 0.78, "cell's_moment_μB": 0, "atoms_within_3.6_Å_of_the_guest_xyz": "N -1.19 2.13 -1.31; N -1.27 -2.36 -1.03; N 2.05 1.74 -1.10; N 1.08 2.23 1.51; N 0.22 -2.54 1.57; N 2.61 -1.43 0.57; N 1.25 -0.25 2.75; N 0.18 0.75 -3.09; Si -2.59 1.18 -1.46; Si 1.69 -1.77 2.06; N -3.14 -0.23 -0.62; Si -0.10 -3.25 0.03; Si -2.70 -1.84 -0.13; Si 1.61 2.97 0.04; N -2.49 -1.66 1.58; Si 1.76 1.29 -2.76; Si -0.42 2.65 2.31; Si 2.03 1.30 2.64"}, "cell 2": {"from_its_crystal_eV": 3.37, "charge_correction_in_that_eV": 0.3, "film's_bonds_changed": "none", "neighbours_Å": "N 2.57, N 2.68, N 2.72, N 2.85, N 2.88, N 2.90, Si 2.91, N 2.98, N 3.01, N 3.04, N 3.13, Si 3.17", "guest's_Bader_charge_e": 0.73, "cell's_moment_μB": 0, "atoms_within_3.6_Å_of_the_guest_xyz": "N -1.94 0.50 1.60; N -1.12 -1.54 -1.89; N 0.31 1.42 -2.30; N 2.61 0.31 -1.12; N 1.49 2.47 0.09; N 1.82 -2.08 -0.89; Si 2.64 1.18 0.32; Si -1.63 -1.12 2.18; Si 0.51 -2.09 -2.05; N -0.01 -1.04 2.79; N 2.39 0.20 1.83; N -1.70 -2.35 0.91; Si 1.69 0.48 -2.54; N 0.36 1.83 2.51; Si 1.05 0.34 2.97; Si -3.16 0.56 0.36; Si 0.64 2.89 -1.39; Si -2.32 -2.18 -0.75; Si -1.39 1.90 2.52; N -0.95 3.33 -0.89"}, "cell 3": {"from_its_crystal_eV": 0.95, "charge_correction_in_that_eV": 0.28, "film's_bonds_changed": "none", "neighbours_Å": "N 2.69, N 2.74, N 2.77, Si 2.93, N 2.93, N 2.96, N 2.96, Si 3.10, N 3.18, N 3.23, N 3.23, N 3.30", "guest's_Bader_charge_e": 0.76, "cell's_moment_μB": 0, "highest_filled_level": {"over_the_film's_valence_edge_eV": -0.52, "share_on_the_guest": 0.01}, "atoms_within_3.6_Å_of_the_guest_xyz": "N -0.69 -0.91 -2.44; N 1.45 -1.96 1.25; N -0.82 -0.73 2.54; Si 0.51 0.28 -2.87; N -2.32 -1.77 -0.33; N 1.84 0.93 -2.11; N 0.82 2.85 0.13; Si 0.12 0.81 2.95; Si 2.20 2.01 0.82; Si 0.16 -2.16 2.24; N 1.77 1.23 2.34; N -3.04 0.41 1.02; N 3.14 0.75 0.06; N -0.89 2.04 2.34; Si -0.66 3.08 0.99; N -1.96 2.66 -0.16; Si -3.39 -0.57 -0.40; Si -2.58 -0.48 2.44"}, "cell 4": {"from_its_crystal_eV": 0.34, "charge_correction_in_that_eV": 0.23, "film's_bonds_changed": {"broken": {"Si–N": 1}, "made": {"Si–N": 1}}, "neighbours_Å": "N 2.68, N 2.86, N 2.88, N 2.95, N 3.03, N 3.04, Si 3.07, N 3.14, N 3.16, N 3.32, N 3.35, N 3.53", "guest's_Bader_charge_e": 0.77, "cell's_moment_μB": 0, "highest_filled_level": {"over_the_film's_valence_edge_eV": -0.3, "share_on_the_guest": 0.02}, "atoms_within_3.6_Å_of_the_guest_xyz": "N 1.24 -0.73 2.27; N -2.57 0.99 0.80; N 1.42 1.89 -1.64; N 2.31 -1.83 -0.10; N -0.07 -2.59 -1.57; N -0.31 2.31 1.95; Si 1.65 -2.11 1.47; Si -1.63 2.45 0.86; N -1.04 2.89 -0.66; N -1.98 -0.85 -2.31; Si 1.58 -2.28 -1.60; Si -0.14 2.50 -2.13; N -2.29 -2.40 -0.01; N 1.73 -0.98 -2.70; Si -0.78 -3.29 -0.18; N 0.25 -3.19 1.22; Si 2.38 0.64 -2.43; N 2.93 1.85 0.65"}}}}, "charges_with_no_value": {"0": "In r²SCAN an electron lies in the film, away from the guest, in most or all of the cells."}, "doubts": ["Some of these results are doubtful; see the notes after them."], "notes_on_the_results": {"doubts": ["At charge +1 in cell 1, the guest binds to or undoes a flaw of the cell's own (N with 2 bonds, N with 4 bonds), which may hold some of the charge, and may be rarer in a real film.", "At charge +1 in cell 1, the film ends 0.32 eV lower in r²SCAN once the guest is taken out again, and that gain isn't counted.", "At charge +1 in cell 3, the guest binds to or undoes a flaw of the cell's own (N with 2 bonds), which may hold some of the charge, and may be rarer in a real film.", "At charge +1 in cell 4, the guest binds to or undoes a flaw of the cell's own (N with 2 bonds), which may hold some of the charge, and may be rarer in a real film.", "At charge +1, the cells' sites rank quite differently in PBEsol than in r²SCAN, so the mean there is probably too high, and its levels unsure."]}, "run_times": ["the guest's starting places, by geometry alone, 4 runs: 11 to 13 s each on 4 vCPUs (AMD EPYC).", "relaxations with a learned potential, and not DFT, 16 runs (113 atoms): 7 to 44 s each on one shared H100.", "relaxations at each charge, in r²SCAN at the searches' cutoff, in our DFT code, 4 runs (113 atoms): 627 to 748 s each on 8 vCPUs (AMD EPYC).", "single points in r²SCAN, then r²SCAN+rVV10, then PBEsol, with the search for lower states, in our DFT code, 8 runs (112 to 113 atoms): 47 to 77 s each on 8 vCPUs (AMD EPYC, Intel Xeon).", "single points in HSE06, then DD-PBE0, with the search for lower states, in our DFT code, 7 runs (112 to 113 atoms): 12 to 22 s each on one H200.", "relaxations at each charge, in r²SCAN at the searches' cutoff, in our DFT code: 4 s on 4 vCPUs (AMD EPYC).", "relaxations of the film with the guest taken out, in r²SCAN at the searches' cutoff, in our DFT code, 4 runs (112 atoms): 30 to 114 s each on 4 vCPUs (AMD EPYC, Intel Xeon).", "single points in r²SCAN, with the search for lower states, in our DFT code, 2 runs (112 atoms): 33 to 71 s each on 8 vCPUs (AMD EPYC, Intel Xeon).", "single points in HSE06, then DD-PBE0, with the search for lower states, in our DFT code (113 atoms): 14 s on one H100.", "the free atom in r²SCAN, in our DFT code (1 atoms): 30 s on 8 vCPUs (AMD EPYC).", "the free atom in r²SCAN+rVV10, in our DFT code (1 atoms): 37 s on 8 vCPUs (AMD EPYC).", "the free atom in PBEsol, in our DFT code (1 atoms): 22 s on 8 vCPUs (AMD EPYC).", "the free atom in HSE06, in our DFT code (1 atoms): 32 s on 8 vCPUs (AMD EPYC).", "the free atom in DD-PBE0, in our DFT code (1 atoms): 57 s on 8 vCPUs (AMD EPYC).", "the guest's own crystal, relaxed in r²SCAN, in our DFT code (1 atoms): 26 s on 8 vCPUs (AMD EPYC).", "the guest's own crystal, relaxed in r²SCAN+rVV10, in our DFT code (1 atoms): 19 s on 8 vCPUs (AMD EPYC).", "the guest's own crystal, relaxed in PBEsol, in our DFT code (1 atoms): 12 s on 8 vCPUs (AMD EPYC)."]}